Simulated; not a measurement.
{"formula": "Hf3O", "space_group": "R-3c", "property": "relaxed structure and formation energy", "method": {"name": "r²SCAN", "program": "dft", "known_error": "On compounds other than oxides and halides in our tests, it missed measured formation enthalpies by 0.06 eV per atom and volumes by 1.6% on average. Its competing phases and elements may have used one too. Put on one zero, their energies agreed within 0.13 meV per atom in nine of ten, but about one magnetic run in fifty ended in another state."}, "notes": ["A learned potential took the relaxation's first steps, and DFT finished it. No distortion of lower symmetry was looked for, except any that an order of spins or orbitals brings, so the crystal may be unstable against one.", "The values with spin–orbit coupling rest on a further run, with no atom moved. All the others leave it out.", "The hull is built from a list of measured and predicted phases of these elements, in the same method. Most of those were relaxed by a learned potential and then loosely by DFT, which in a few left the potential's cell as it was.", "In our tests the cohesive energies of 22 transition metals missed by 0.4 eV per atom on average, and a compound carries its elements' errors in proportion.", "The states at the Fermi level are averaged over about 0.1 eV.", "The formation energy is relative to hcp Hf and O₂ molecules."], "structure": {"cell": {"a": 5.573, "c": 15.294}, "sites": [["Hf", "18e", 0.3381, 0, 0.25], ["O", "6b", 0, 0, 0]], "relaxed_in": "r²SCAN", "before_relaxation": {"source": "a calculated one from the Alexandria database", "space_group": "R-3c", "cell": {"a": 5.588, "c": 15.358}, "sites": [["Hf", "18e", 0.3375, 0, 0.25], ["O", "6b", 0, 0, 0]]}}, "values": {"formation_energy_eV_per_atom": -1.46, "energy_above_hull_meV_per_atom": 6, "cohesive_energy_eV_per_atom": 6.94, "band_gap_eV": 0.0, "states_at_fermi_level_per_eV_per_atom": 0.25, "unenhanced_sommerfeld_coefficient_mJ_per_K2_per_mol_of_atoms": 0.59, "density_g_per_cm3": 13.36, "volume_Å3_per_atom": 17.14, "magnetic_order": "none", "formation_energy_with_spin_orbit_eV_per_atom": -1.457, "band_gap_with_spin_orbit_eV": 0.0, "states_at_fermi_level_with_spin_orbit_per_eV_per_atom": 0.25, "dimensions_of_bonding": 3, "is_polar": false, "nearest_neighbours_Å": {"Hf–O": 2.24}, "neighbours": {"Hf": "2 O at 2.24 Å (133° apart) and 12 Hf at 3.15 to 3.26 Å", "O": "6 Hf at 2.24 Å [OHf₆ octahedron]"}, "lowest_mixture_of_other_formulas": [{"formula": "Hf6O", "space_group": "P-31c", "share_of_atoms": 0.795, "formation_energy_eV_per_atom": -0.865, "structure_is_by_analogy": true}, {"formula": "HfO2", "space_group": "P2_1/c", "share_of_atoms": 0.204, "formation_energy_eV_per_atom": -3.802, "structure_is_from": "the Materials Project"}], "energy_above_that_mixture_meV_per_atom": 6}, "notes_on_the_results": {"notes": ["Another structure of this formula, one built by analogy with a form of Ti₃O, in space group P312, lies 1 meV per atom above the crystal, which counts as a tie, and has nearly the same volume.", "The relaxed crystal is itself among the listed phases, one built by analogy with a form of Zr₃O.", "No lower state came from starting with parallel spins.", "It has no gap, as the valence and conduction bands overlap, by at least 0.66 eV.", "With spin–orbit coupling it has no gap, as the valence and conduction bands overlap by at least 0.56 eV. Without it there is none, as they overlap by at least 0.66 eV. The two overlaps come from different k-points, so a change in them needn't all be the coupling's."]}, "run_times": {"relaxation_and_ground_state": ["The learned potential PET-MAD, first guess at the structure, which DFT may not use (8 atoms): 9 s on 4 vCPUs (Intel Xeon).", "r²SCAN single point, 5 runs (8 atoms): from 6 s (4×4×4 k-mesh, spin-polarised) to 12 s (245 k-points, spin-polarised, light settings) on 4 vCPUs, summing to 45 s.", "r²SCAN relaxation (8 atoms, 320 k-points, 5 steps): 8 s on 16 vCPUs (AMD EPYC).", "r²SCAN single point with band energies, 3 runs (8 atoms, 7×7×7 k-mesh): from 12 s (bands at 10 k-points) to 47 s (bands at 581 k-points) on 4 vCPUs, summing to 82 s.", "r²SCAN single point with density of states (8 atoms, 196 k-points, 1,568-point k-mesh for the density of states): 13 s on 4 vCPUs (Intel Xeon 6975P-C).", "r²SCAN+SOC single point with density of states (8 atoms, 196 k-points, 1,568-point k-mesh for the density of states): 46 s on 4 vCPUs (Intel Xeon 6975P-C).", "r²SCAN+SOC single point with band energies (8 atoms, 196 k-points, bands at 10 k-points): 21 s on 4 vCPUs (Intel Xeon 6975P-C).", "Together these used 17 vCPU-minutes."]}}